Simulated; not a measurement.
{"formula": "Ag2HgSnTeS3", "space_group": "Cm", "property": "quasiparticle band gap", "method": {"name": "G₀W₀ from HSE06, without phonons or spin–orbit coupling, but for the values that name the coupling", "program": "dft", "known_error": "In our tests on six crystals whose gaps in r²SCAN are too narrow to start from, G₀W₀ from HSE06 without spin–orbit coupling was 0.1 to 0.5 eV wider than the measured gap."}, "notes": ["For the gap with spin–orbit coupling, each band edge is moved as the coupling moves it in r²SCAN.", "The DFT code gives the quasiparticle levels, and our own scripts extrapolate them in plane waves and k-points and interpolate them onto a denser mesh of k-points.", "Coordinates of k are in the reciprocal axes of the conventional cell.", "The remaining notes are on the crystal's structure and ground state.", "The ground state's two gaps alone don't show whether spin–orbit coupling has inverted the bands."], "caution": "Some of these results are doubtful; see the notes after them.", "structure": {"cell": {"a": 8.44, "b": 8.132, "c": 7.344, "beta": 124.21}, "sites": [["Ag", "4b", 0, 0.204, 0], ["Hg", "2a", 0.4547, 0, 0.4688], ["Sn", "2a", 0.9543, 0, 0.4653], ["Te", "2a", 0.3462, 0, 0.7582], ["S", "2a", 0.8293, 0, 0.6902], ["S", "4b", 0.3541, 0.2622, 0.2224]], "relaxed_in": "r²SCAN+rVV10", "starting_structure": "a calculated one from the Open Quantum Materials Database"}, "values": {"band_gap_eV": 0.92, "gap_type": "direct, or nearly so", "valence_top_at": "Γ", "conduction_bottom_at": "Γ", "least_direct_gap_eV": 0.92, "numerical_error_eV": 0.07, "quasiparticle_weight_at_valence_top": 0.76, "quasiparticle_weight_at_conduction_bottom": 0.79, "gap_between_the_same_states_in_HSE06_eV": 0.66, "gap_between_the_same_states_with_bare_exchange_eV": 5.9, "band_gap_with_spin_orbit_eV": 0.94, "valence_top_with_spin_orbit_at": "near k = (0, 0.02, 0)", "conduction_bottom_with_spin_orbit_at": "near k = (0, 0.02, 0)", "least_direct_gap_with_spin_orbit_eV": 0.94}, "ground_state": {"method": "r²SCAN+rVV10", "program": "dft", "energy_above_hull_meV_per_atom": 49, "band_gap_eV": 0.11, "band_gap_with_spin_orbit_eV": 0.1, "magnetic_order": "none"}, "notes_on_the_results": {"notes": ["Other k-points, in another valley or along a flat band, lie so near an edge in energy that whether the gap is direct is too close to tell. Taken at face value, the valence band is 0.02 eV lower at a point near k = (0.37, 0, −0.13) than at Γ.", "On 72 k-points, with the screening and the empty bands cut off at 100 eV, G₀W₀'s gap is an unconverged 0.78 eV. Extrapolating the mesh, from 32 and 72 points, changes that by +0.05 eV. Extrapolating the basis, by runs with harder PAW files and cutoffs of up to 260 eV on a coarser mesh, and by a remainder that is fitted to higher cutoffs in small cells, changes it by +0.09 eV. The numerical error is about ±0.07 eV, mostly from the basis.", "Spin–orbit coupling changes r²SCAN's gap by under 0.02 eV.", "With the coupling, r²SCAN's least direct gap is 0.14 eV. Its bands are taken not to be inverted, since the states on the gap's two sides don't exchange their weights on the elements."]}, "run_times": {"this_property": ["G₀W₀@HSE06 quasiparticle energies with their ground state, 4 runs (8 atoms): from 26 s (4 k-points, 1,060 bands, 165 eV screening cutoff) to 65 s (4 k-points, 2,041 bands, 260 eV screening cutoff) on 16 vCPUs, summing to 2.5 min.", "G₀W₀@HSE06 quasiparticle energies with their ground state (8 atoms, 72 k-points, 526 bands, 100 eV screening cutoff): 41 s on 60 vCPUs (AMD EPYC).", "G₀W₀@HSE06 quasiparticle energies with their ground state (8 atoms, 4 k-points, 526 bands, 100 eV screening cutoff): 68 s on 4 vCPUs (Intel Xeon).", "r²SCAN+rVV10 single point with band energies (8 atoms, 120 k-points, bands at 30 k-points): 6 s on 16 vCPUs (AMD EPYC).", "r²SCAN+rVV10 single point with band energies (8 atoms, 120 k-points, bands at 3 k-points): 20 s on 4 vCPUs (AMD EPYC).", "r²SCAN single point, 2 runs (8 atoms): 10 s (45 k-points) and 14 s (180 k-points) on 4 vCPUs (AMD EPYC).", "r²SCAN single point with band energies (8 atoms, 120 k-points, bands at 195 k-points): 13 s on 16 vCPUs (AMD EPYC).", "r²SCAN single point with band energies, 4 runs (8 atoms): from 10 s (75 k-points, bands at 9 k-points) to 42 s (120 k-points, bands at 5 k-points) on 4 vCPUs, summing to 74 s.", "r²SCAN+SOC single point with band energies, 2 runs (8 atoms, 75 k-points): 14 s (bands at 9 k-points) and 30 s (with a search for the band edges over many further k-points) on 16 vCPUs (AMD EPYC).", "Together these used 1.8 vCPU-hours."]}}